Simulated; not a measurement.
{"formula": "In7Br9", "space_group": "Pa-3", "property": "band gap under pressure", "method": {"name": "r²SCAN+rVV10, from cells of slightly less and more volume with the shape and atoms relaxed, at 0 K", "program": "dft", "known_error": "In our tests of r²SCAN on nine mostly stiff crystals without moments, the gap's dE/d ln V was on average 1.0 eV from the measured one and its dE/dP 7 meV per GPa, though a soft crystal's error per GPa can be many times that."}, "notes": ["The remaining notes are on the crystal's structure and ground state.", "The gap of a halide in r²SCAN+rVV10 is typically 25 to 35% too narrow, by our tests."], "values": {"gap_slope_with_pressure_meV_per_GPa": -230, "gap_slope_with_log_volume_eV": 4.15, "least_direct_gap_slope_with_log_volume_eV": 4.15, "hydrostatic_bulk_modulus_GPa": 18.1}, "structure": {"cell": {"a": 12.559}, "sites": [["In", "4a", 0, 0, 0], ["In", "24d", 0.0699, 0.1746, 0.6822], ["Br", "4b", 0.5, 0.5, 0.5], ["Br", "8c", 0.3295, 0.3295, 0.3295], ["Br", "24d", 0.0475, 0.5531, 0.2978]], "relaxed_in": "r²SCAN+rVV10", "starting_structure": "a calculated one from the Materials Project"}, "ground_state": {"method": "r²SCAN+rVV10", "program": "dft", "energy_above_hull_meV_per_atom": 0, "band_gap_eV": 1.6, "magnetic_order": "none"}, "notes_on_the_results": {"notes": ["With 2% less and more volume (steps of 0.02 in ln V), and the shape and atoms relaxed, the pressure changes by +0.38 and −0.34 GPa, which is a bulk modulus of 18.1 GPa.", "The r²SCAN+rVV10 gap changes by −84 meV when squeezed and by +82 meV when stretched, so dE/d ln V is 4.15 eV and dE/dP is −229.9 meV per GPa.", "The gap stays direct, so the least direct gap has nearly the same slope."]}, "run_times": {"this_property": ["r²SCAN+rVV10 relaxation in a fixed cell, 3 runs (64 atoms, 3×3×3 k-mesh): from 51 s (3 steps) to 71 s (6 steps) on 16 vCPUs, summing to 3.0 min.", "r²SCAN+rVV10 single point with band energies, 3 runs (64 atoms, 2×2×2 k-mesh, bands at 24 k-points): 58 to 66 s each on 16 vCPUs (Intel Xeon), summing to 3.1 min.", "Together these used 98 vCPU-minutes."]}}